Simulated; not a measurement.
{"formula": "GeO2", "space_group": "P4_2/mnm", "property": "point defect", "of": {"defect": "C on O's site"}, "method": {"name": "DD-RSH-CAM supercell at one k-point, with the atoms relaxed from where r²SCAN left them after a search in PBEsol, and corrected for its size, with r²SCAN's changes of energy in a larger supercell of 234 atoms", "program": "VASP 6.6.1, with our DFT code for the band gap and the permittivities, and pydefect 0.10.1 for the correction", "known_error": "Four deep acceptors' levels were 0.4 to 1.2 eV deeper than measured; those tests had no larger supercell and no relaxation in the hybrid."}, "notes": ["Charges from 0 to −2 were calculated, in a supercell of 96 atoms whose images lie 10.5 Å apart. There, at one mean-value k-point, away from Γ, VASP relaxed nine defect structures with PBEsol, and then, with r²SCAN, the best at each charge that the defect held. A relaxation stops, often at its first step in the second functional, once it is predicted to gain under 4 meV more in the first or 8 meV in the second, and that gain is counted. One that runs out of steps may have up to 50 meV left. The size correction (after Kumagai and Oba) uses a static permittivity of 10.4 to 14.1 by axis.", "Only the nearest neighbours are listed, so longer bonds may be left out.", "In our tests on nine oxides of Zn, Cd or main-group metals, DD-RSH-CAM's gap was always wider than the measured one, by 0.7 eV on average. So this gap may be too wide, and levels may lie nearer one edge or both than is given.", "The remaining notes are on the crystal's structure and ground state.", "The gap in r²SCAN is typically 20 to 30% too narrow, by our tests."], "values": {"host_band_gap_eV": 5.2, "stable_charges": [0, -1], "further_charges_may_be_stable": true, "transition_levels": [{"charges": "0/-1", "above_valence_band_eV": 3.14, "below_conduction_band_eV": 2.06}], "capture_of_a_carrier": {"charge_before": -1, "captures": "hole", "zero_phonon_line_eV": 3.14, "relaxation_energy_eV": 0.96, "mean_phonon_energy_meV": 78, "huang_rhys_factor": 12.3, "classical_barrier_to_nonradiative_capture_eV": 1.25, "emission_peak_if_radiative_eV": 2.18, "emission_width_at_300_K_eV": 0.68}}, "structure": {"cell": {"a": 4.411, "c": 2.87}, "sites": [["Ge", "2a", 0, 0, 0], ["O", "4f", 0.306, 0.306, 0]], "relaxed_in": "r²SCAN", "starting_structure": "a measured one from the Crystallography Open Database"}, "ground_state": {"method": "r²SCAN", "program": "our DFT code", "energy_above_hull_meV_per_atom": 0, "magnetic_order": "none"}, "notes_on_the_results": {"notes": ["VASP then relaxed the perfect cell and three of the defect's structures in DD-RSH-CAM, on the same lattice. The perfect cell's atoms moved by up to 0.01 Å, which gained 0.09 eV, and the defect's structures were given the same moves beforehand. The valence-band top is the perfect cell's highest level, moved by r²SCAN's step from its k-point to the true top. The gap of 5.20 eV is DD-RSH-CAM's by our DFT code on r²SCAN's structure, plus the 0.07 eV by which relaxing widened it at the cell's k-point. DD-RSH-CAM's share of exact exchange falls from 100% at short range to 25% at long range, which is the inverse of the crystal's electronic permittivity, and is half way between at 0.3 Å.", "With r²SCAN, VASP also relaxed the states that are stable or nearly so in a larger supercell, of 234 atoms whose images lie 13.5 Å apart, and corrected them likewise. That changed their energies by +0.01 eV at 0 and −0.04 eV at −1. DD-RSH-CAM wasn't run in that cell, and its energies at those charges are given the same changes.", "As the Fermi level rises through the gap, the defect's charge goes from 0 to −1. (0/−1) lies 3.14 eV above the valence-band top and 2.06 eV below the conduction-band bottom. No positive state was found to be stable in the gap.", "Counting from the valence-band top, the study from r²SCAN's energies, in HSE06's gap of 3.7 eV, has (0/−1) at 2.15 eV. That puts (0/−1) 1.58 eV below HSE06's conduction-band bottom.", "At a charge of −1, with one unpaired electron and 75% of the atoms' spin on one C, it has 3 Ge at 1.89 Å, where O had 3 Ge at 1.87 to 1.92 Å. At a charge of 0, it has 3 Ge at 1.96 Å, where O had 3 Ge at 1.87 to 1.92 Å.", "The defect's own relaxation in DD-RSH-CAM gained 0.01 eV at 0, 0.02 eV at −1 and 0.05 eV at −2.", "At a charge of −1 the defect can capture a hole from the valence-band top, which frees 3.14 eV. The atoms then move, by 1.3 amu^½ Å in mass-weighted distance, and give 0.96 eV to phonons, so the emission peaks at 2.18 eV. Of that relaxation, 0.37 eV is the correction for the cell's size, mostly for the ions' polarisation beyond it. The motion and its forces are only those within the cell. By the forces that set off that motion, the phonons' mean energy is 78 meV, and so the Huang–Rhys factor is 12. That makes the band 0.64 eV wide at half its height in the cold, and 0.68 eV at 300 K. The two states' parabolas cross 1.2 eV up, which is the classical barrier to capture without light. Any error in DD-RSH-CAM's gap passes into these energies. Stiff modes rule the phonons' mean energy, so the Huang–Rhys factor is a lower bound. This hybrid's light wasn't checked against measurement.", "No run was made at a positive charge, since the search stops where PBEsol shows no level of the defect's own for more holes, so such a state isn't ruled out."]}, "run_times": {"this_property": ["Our DFT code, r²SCAN DFPT permittivity and Born charges with their ground state (6 atoms, 250 k-points, 250-point k-mesh for the density and further k-points of its own for the field's response): 16 s on 4 vCPUs (Intel Xeon).", "Our DFT code, RPA@r²SCAN dielectric matrix at one q-point with its ground state (6 atoms, 8 k-points, 501 empty bands, 150 eV screening cutoff): 3 s on 4 vCPUs (AMD EPYC).", "Our DFT code, DD-RSH-CAM single point (6 atoms, 200 k-points): 9 s on 16 vCPUs (AMD EPYC).", "Our DFT code, r²SCAN single point (6 atoms, 160 k-points): 4 s on 4 vCPUs (AMD EPYC).", "Our DFT code, HSE06 single point (6 atoms, 200 k-points): 10 s on 16 vCPUs (AMD EPYC).", "Our DFT code, r²SCAN single point with band energies (6 atoms, 490 k-points, bands at 4 k-points): 6 s on 4 vCPUs (AMD EPYC).", "Our DFT code, r²SCAN DFPT Γ-point phonons, permittivity and Born charges with their ground state (6 atoms, 250 k-points, 250-point k-mesh for the density and further k-points of its own for the field's response): 24 s on 4 vCPUs (AMD EPYC).", "pydefect, finite-size charge corrections, 9 runs: 2 to 3 s each on 4 vCPUs (AMD EPYC), summing to 22 s.", "Its runs, timed or not, include those on the perfect crystal, and the semilocal search for the defect's structures."]}}